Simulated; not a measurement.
{"formula": "LaAgOSe", "space_group": "P4/nmm", "property": "band gap under pressure", "method": {"name": "r²SCAN, from cells of slightly less and more volume with the shape and atoms relaxed, at 0 K", "program": "dft", "known_error": "In our tests of r²SCAN on nine mostly stiff crystals without moments, the gap's dE/d ln V was on average 1.0 eV from the measured one and its dE/dP 7 meV per GPa, though a soft crystal's error per GPa can be many times that."}, "notes": ["The remaining notes are on the crystal's structure and ground state.", "r²SCAN puts Cu's and Ag's filled d levels too high, so such a compound's gap is typically 0.6 to 1.1 eV too narrow, and can close."], "structure": {"origin_choice": 2, "cell": {"a": 4.129, "c": 9.422}, "sites": [["Ag", "2a", 0.75, 0.25, 0], ["La", "2c", 0.25, 0.25, 0.3718], ["O", "2b", 0.75, 0.25, 0.5], ["Se", "2c", 0.25, 0.25, 0.8036]], "relaxed_in": "r²SCAN", "starting_structure": "a calculated one, made by putting other elements into a structure from the Materials Project or the Crystallography Open Database and relaxing it with the learned potential PET-OMat"}, "values": {"gap_slope_with_pressure_meV_per_GPa": 32.1, "gap_slope_with_log_volume_eV": -2.3, "least_direct_gap_slope_with_log_volume_eV": -2.3, "hydrostatic_bulk_modulus_GPa": 71.5}, "ground_state": {"method": "r²SCAN", "program": "dft", "energy_above_hull_meV_per_atom": 0, "band_gap_eV": 1.67, "magnetic_order": "none"}, "notes_on_the_results": {"notes": ["With 2% less and more volume (steps of 0.02 in ln V), and the shape and atoms relaxed, the pressure changes by +1.49 and −1.37 GPa, which is a bulk modulus of 71.5 GPa. Each 1% of volume changes a by 0.22% and c by 0.56%.", "The r²SCAN gap changes by +45 meV when squeezed and by −47 meV when stretched, so dE/d ln V is −2.30 eV and dE/dP is 32.1 meV per GPa.", "The gap stays direct, so the least direct gap has nearly the same slope."]}, "run_times": {"this_property": ["r²SCAN relaxation in a fixed cell, 5 runs (8 atoms, 256 k-points): from 15 s (1 step) to 26 s (3 steps) on 4 vCPUs (AMD EPYC), summing to 1.8 min.", "r²SCAN single point with band energies, 3 runs (8 atoms, 64 k-points): from 7 s (bands at 24 k-points) to 9 s (bands at 54 k-points) on 4 vCPUs (AMD EPYC), summing to 24 s.", "Together these used 8.6 vCPU-minutes."]}}